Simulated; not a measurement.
{"material": "amorphous SiO₂/largely crystalline HfO₂ with an oxide layer of 50% Al and 50% Sc", "family": "dipole layers between amorphous silica and largely crystalline hafnia", "design": {"dopant": "Sc", "codopant": "Al", "share": 50}, "added_cations_1e14_per_cm2": {"Al": 3.63, "Sc": 3.63}, "method": "Learned potentials made this structure. NEP89 quenched the two films, and PET-MAD relaxed them, and then, with every mass set to 25 u, melted the middle of the stack at 5000 K, held it at 3200 K for 4.5 ps, cooled it to 1400 K in 9 ps and then to 100 K, and relaxed it. r²SCAN at 500 eV (PAW, Γ point, dipole correction) then relaxed it for up to 12 steps, towards 0.12 eV/Å. Atoms tagged 0 stayed where the potentials put them, and those tagged 2 moved as one body. The undoped stacks' and crystalline oxides' values were calculated beforehand in the DFT code, with the same PAW files. A threshold shift is the vacuum step of a blank, which is the same stack with a layer of HfO₂, less this stack's.", "check_against_measurements": "This method missed its check: for six elements, differences between mean shifts were 0.32 V off, where 0.25 was allowed and predicting no change gives 0.44. That supports a large change's direction, and not its size. The other quantities are unchecked. Measured with Al alone, in other stacks: +40 mV for each 10¹⁴/cm² (Suarez-Segovia et al., IEEE Electron Device Letters), and +0.12 V for 0.56 nm of its oxide (Zheng et al., IEEE Transactions on Electron Devices, 2022). Measured with Sc alone, in other stacks: −0.05 V for a whole film of its oxide, with fixed charge taken out (Adachi et al., ECS Transactions 11(4), 157, 2007).", "limits": "There is no silicon channel, gate metal or fixed charge, and the layer was put at the interface by hand. The potentials have no explicit long-range electrostatics. PET-MAD's energies favour large dipoles more than r²SCAN's do, so it probably exaggerates differences between layers. The slab's free faces can set its gap. The melt's height is fixed by an assumed volume for each oxide, which the added thickness mostly repeats.", "note": "This is one small glass. Its step scatters from glass to glass by 0.6 to 1.2 V, depending on the layer, so only the mean of many is a prediction. A state's shares are as the DFT code divides it among the atoms, and another division would give other shares.", "zero_of_the_shifts": "The blank only adds HfO₂ to HfO₂, which should shift nothing, yet its vacuum step lies 0.26 ± 0.05 V from that of the stack with no layer, for an unknown cause. So the zero of these shifts is unsure by about that much, and those from the blank were mostly more negative than the measured ones. This layer's mean shift is negative from the blank and positive from the stack with no layer, so the calculation doesn't show which way it moves a threshold.", "threshold_shift_of_all_cells_V": {"mean": -0.108, "standard_error": 0.071, "cells": 127, "mean_from_the_stack_with_no_layer": 0.156}, "r2SCAN": {"vacuum_step_hafnia_less_silica_eV": -1.442, "slab_gap_eV": 4.124, "highest_filled_state_shares": {"O": 0.94, "Si": 0.01, "Hf": 0.01, "Al": 0.02, "Sc": 0.03}, "lowest_empty_state_shares": {"O": 0.43, "Si": 0.0, "Hf": 0.55, "Al": 0.0, "Sc": 0.01}, "threshold_shift_V": 0.027, "largest_force_left_eV_per_angstrom": 0.112, "dopants": {"Al": {"effective_coordination_number": 3.93, "oxygen_bond_angstrom": 1.768, "share_of_its_oxygens_on_Si": 0.71, "share_of_its_oxygens_on_Hf": 0.21}, "Sc": {"effective_coordination_number": 4.07, "oxygen_bond_angstrom": 2.029, "share_of_its_oxygens_on_Si": 0.59, "share_of_its_oxygens_on_Hf": 0.35}}, "Si_O_Si_bridges": 39, "oxygens_on_one_Si": 18, "O_O_bonds": 0}, "structure_from_the_learned_potentials": {"cell_angstrom": [10.5, 10.5, 28.0], "elements": "O O O O O Si Si O Si Si Si O Si Si O O O Si O Si Si O O Si Si Si O O O O O Si O O O O O O O O Si O O O Si O O O O O O O O Si O O O Si Si O Si Si Si O Si O Si O O O O O Hf O O O Hf O Hf O O O O O O O Hf O O O Hf Hf O O O O Hf O O O O O O Hf Hf O Hf O Hf O O Hf O O Hf Hf O O Hf O Hf O Hf O Hf O Hf O O Hf O Hf O O Hf O O O O O O O Hf Hf O O Al O Al O O O Sc Al O O Sc O O Sc O Sc O Al", "tags": "10101100000011110010110100110001001100111010000101011100101101001011011021122222121211221221222121211111111222211122211221121112221212122121121111111111111111111111", "positions_angstrom": [[10.183, 7.002, 10.667], [6.463, 9.793, 5.022], [8.698, 5.775, 12.45], [7.145, 3.904, 5.402], [9.41, 3.225, 12.923], [9.25, 0.876, 8.792], [5.062, 9.721, 5.86], [4.737, 3.018, 5.946], [2.286, 0.317, 5.939], [1.471, 7.931, 7.208], [6.609, 5.971, 8.295], [3.157, 4.156, 7.676], [3.207, 6.019, 11.108], [9.878, 5.551, 11.362], [1.324, 8.074, 8.852], [3.384, 5.04, 12.376], [5.326, 6.929, 7.92], [5.747, 4.28, 6.137], [4.653, 6.6, 10.749], [3.699, 2.698, 7.135], [0.992, 7.891, 10.416], [4.597, 2.648, 11.016], [3.79, 0.089, 5.303], [4.736, 4.815, 13.267], [8.681, 3.822, 5.97], [6.807, 9.943, 8.289], [9.582, 10.326, 9.951], [3.894, 0.323, 10.234], [4.597, 8.189, 5.75], [6.177, 4.528, 7.688], [0.676, 4.201, 8.314], [3.852, 1.911, 9.817], [8.748, 3.639, 7.59], [8.982, 10.395, 5.082], [0.68, 5.054, 12.19], [6.917, 6.013, 9.877], [1.889, 9.407, 6.651], [8.011, 6.479, 7.574], [9.723, 2.253, 9.493], [7.623, 0.824, 8.578], [2.146, 4.059, 8.934], [4.516, 2.015, 8.354], [6.08, 5.156, 12.313], [9.978, 0.842, 7.299], [9.97, 1.032, 5.683], [5.452, 10.163, 7.399], [8.366, 7.775, 5.26], [2.367, 2.611, 9.671], [2.732, 6.909, 6.956], [2.254, 7.33, 11.341], [0.962, 0.732, 5.075], [1.217, 2.885, 14.428], [5.046, 3.255, 13.537], [8.5, 5.364, 15.434], [9.45, 2.54, 5.323], [2.49, 1.681, 6.813], [6.838, 7.688, 12.07], [7.912, 9.303, 5.6], [5.124, 9.955, 10.925], [6.206, 9.487, 9.778], [9.066, 6.73, 6.314], [6.193, 6.476, 11.272], [4.341, 6.862, 6.611], [4.889, 5.607, 5.706], [1.547, 1.369, 13.818], [9.337, 5.275, 5.632], [9.726, 3.727, 8.874], [4.319, 8.954, 11.87], [0.046, 7.358, 6.644], [2.472, 5.295, 9.886], [9.324, 4.646, 10.13], [7.828, 9.237, 7.234], [9.638, 9.326, 21.438], [2.065, 9.224, 18.013], [1.746, 7.012, 16.058], [0.25, 0.576, 21.159], [6.969, 7.576, 22.529], [5.818, 2.326, 22.969], [4.378, 2.324, 21.449], [3.01, 9.317, 22.911], [9.41, 9.347, 19.337], [0.565, 5.826, 22.974], [1.725, 1.666, 18.115], [5.818, 5.829, 22.969], [8.686, 5.412, 17.066], [6.561, 9.981, 14.967], [6.97, 4.077, 22.534], [3.008, 5.821, 22.922], [4.275, 9.238, 19.389], [0.251, 4.074, 21.162], [9.635, 2.326, 21.441], [3.256, 7.64, 18.686], [2.972, 0.574, 20.964], [5.498, 4.074, 21.153], [3.009, 2.316, 22.928], [7.675, 4.03, 14.984], [9.636, 5.826, 21.437], [10.148, 0.216, 16.998], [0.566, 2.323, 22.978], [5.671, 2.324, 15.864], [9.525, 2.303, 19.34], [3.976, 2.341, 19.368], [0.848, 9.22, 11.344], [7.498, 1.986, 15.684], [0.407, 5.947, 17.057], [7.861, 6.713, 14.91], [0.782, 9.024, 15.863], [5.499, 7.572, 21.143], [4.381, 5.822, 21.448], [2.975, 7.562, 20.963], [8.257, 2.33, 22.906], [8.642, 7.638, 18.687], [10.038, 7.788, 17.256], [4.073, 5.806, 19.312], [1.718, 7.571, 22.548], [1.716, 4.071, 22.554], [8.226, 4.076, 20.95], [4.424, 8.055, 16.896], [5.102, 2.66, 17.697], [8.225, 0.58, 20.949], [6.966, 0.577, 22.532], [9.406, 5.792, 19.308], [3.043, 0.348, 18.811], [8.257, 9.327, 22.899], [2.662, 4.335, 18.853], [0.863, 4.013, 17.548], [8.907, 0.585, 18.497], [2.973, 4.064, 20.97], [0.567, 9.324, 22.976], [4.382, 9.322, 21.44], [4.533, 0.561, 17.46], [1.718, 0.572, 22.55], [7.245, 0.661, 17.419], [0.254, 7.577, 21.154], [8.618, 3.976, 18.647], [5.818, 9.326, 22.962], [8.258, 5.83, 22.901], [10.112, 8.528, 14.479], [8.228, 7.574, 20.947], [6.788, 3.492, 18.352], [3.749, 4.0, 17.288], [5.496, 0.576, 21.147], [0.612, 2.082, 16.61], [5.869, 9.594, 16.823], [2.538, 8.792, 14.402], [7.072, 8.414, 17.87], [4.562, 1.89, 12.582], [7.492, 1.691, 13.732], [7.102, 0.033, 13.323], [1.705, 6.182, 18.61], [9.11, 2.612, 16.883], [0.54, 0.771, 12.734], [8.488, 7.68, 13.311], [0.191, 4.142, 13.605], [8.513, 9.783, 12.593], [10.136, 5.132, 15.054], [2.559, 9.357, 12.538], [4.58, 5.814, 14.501], [3.048, 1.103, 13.154], [7.631, 3.691, 12.96], [5.767, 0.481, 12.144], [3.547, 7.281, 15.26], [1.397, 0.599, 15.27], [9.958, 10.319, 11.676]]}, "structure_after_r2SCAN": {"cell_angstrom": [10.5, 10.5, 28.0], "elements": "O O O O O Si Si O Si Si Si O Si Si O O O Si O Si Si O O Si Si Si O O O O O Si O O O O O O O O Si O O O Si O O O O O O O O Si O O O Si Si O Si Si Si O Si O Si O O O O O Hf O O O Hf O Hf O O O O O O O Hf O O O Hf Hf O O O O Hf O O O O O O Hf Hf O Hf O Hf O O Hf O O Hf Hf O O Hf O Hf O Hf O Hf O Hf O O Hf O Hf O O Hf O O O O O O O Hf Hf O O Al O Al O O O Sc Al O O Sc O O Sc O Sc O Al", "tags": "10101100000011110010110100110001001100111010000101011100101101001011011021122222121211221221222121211111111222211122211221121112221212122121121111111111111111111111", "positions_angstrom": [[10.209, 6.987, 10.626], [6.463, 9.793, 5.022], [8.757, 5.739, 12.438], [7.145, 3.904, 5.402], [9.544, 3.132, 12.672], [9.258, 0.877, 8.778], [5.062, 9.721, 5.86], [4.737, 3.018, 5.946], [2.286, 0.317, 5.939], [1.471, 7.931, 7.208], [6.609, 5.971, 8.295], [3.157, 4.156, 7.676], [3.25, 5.961, 11.107], [9.915, 5.542, 11.325], [1.37, 8.035, 8.835], [3.488, 5.035, 12.412], [5.326, 6.929, 7.92], [5.747, 4.28, 6.137], [4.682, 6.552, 10.707], [3.699, 2.698, 7.135], [1.05, 7.827, 10.385], [4.562, 2.581, 10.985], [3.79, 0.089, 5.303], [4.915, 4.699, 13.156], [8.681, 3.822, 5.97], [6.807, 9.943, 8.289], [9.673, 10.305, 9.872], [3.881, 0.251, 10.172], [4.597, 8.189, 5.75], [6.177, 4.528, 7.688], [0.676, 4.201, 8.314], [3.818, 1.85, 9.791], [8.748, 3.639, 7.59], [8.982, 10.395, 5.082], [0.752, 5.027, 12.068], [6.974, 6.029, 9.846], [1.889, 9.407, 6.651], [8.011, 6.479, 7.574], [9.709, 2.256, 9.492], [7.622, 0.818, 8.613], [2.145, 4.017, 8.926], [4.516, 2.015, 8.354], [6.183, 5.066, 12.139], [9.978, 0.842, 7.299], [9.97, 1.032, 5.683], [5.452, 10.163, 7.399], [8.366, 7.775, 5.26], [2.334, 2.546, 9.628], [2.732, 6.909, 6.956], [2.287, 7.258, 11.325], [0.962, 0.732, 5.075], [1.419, 2.847, 14.19], [5.254, 3.155, 13.384], [8.58, 5.278, 15.228], [9.45, 2.54, 5.323], [2.49, 1.681, 6.813], [6.836, 7.66, 12.04], [7.912, 9.303, 5.6], [5.121, 9.884, 10.85], [6.213, 9.405, 9.731], [9.066, 6.73, 6.314], [6.227, 6.458, 11.218], [4.341, 6.862, 6.611], [4.889, 5.607, 5.706], [1.704, 1.321, 13.738], [9.337, 5.275, 5.632], [9.724, 3.725, 8.867], [4.342, 8.893, 11.813], [0.046, 7.358, 6.644], [2.523, 5.212, 9.903], [9.297, 4.65, 10.108], [7.828, 9.237, 7.234], [10.033, 8.713, 20.982], [2.376, 8.752, 17.596], [2.07, 6.606, 15.735], [0.646, -0.036, 20.703], [7.365, 6.963, 22.073], [6.214, 1.713, 22.513], [4.774, 1.711, 20.993], [3.405, 8.705, 22.455], [9.833, 8.674, 18.952], [0.961, 5.214, 22.518], [2.079, 1.392, 18.122], [6.214, 5.217, 22.513], [8.71, 5.208, 16.867], [6.74, 9.436, 14.498], [7.366, 3.464, 22.078], [3.404, 5.208, 22.466], [4.607, 8.706, 18.955], [0.647, 3.462, 20.706], [10.031, 1.714, 20.985], [3.644, 7.075, 18.244], [3.368, -0.038, 20.508], [5.894, 3.461, 20.697], [3.405, 1.704, 22.472], [7.734, 3.988, 14.69], [10.032, 5.214, 20.981], [10.343, -0.243, 16.867], [0.962, 1.711, 22.522], [5.775, 1.784, 15.383], [9.724, 1.648, 18.781], [4.533, 1.669, 18.957], [0.946, 9.188, 11.233], [7.686, 1.986, 15.412], [0.71, 5.555, 16.718], [7.971, 6.697, 14.892], [1.0, 8.722, 15.659], [5.895, 6.96, 20.687], [4.777, 5.21, 20.992], [3.371, 6.949, 20.507], [8.653, 1.717, 22.45], [8.89, 7.058, 18.286], [10.325, 7.326, 16.902], [4.433, 5.238, 18.853], [2.114, 6.959, 22.092], [2.112, 3.458, 22.098], [8.622, 3.463, 20.494], [4.816, 7.649, 16.535], [5.293, 2.21, 17.199], [8.621, -0.032, 20.493], [7.362, -0.036, 22.076], [9.822, 5.252, 18.899], [3.372, -0.173, 18.398], [8.653, 8.714, 22.443], [2.823, 3.791, 18.487], [0.93, 3.602, 17.418], [8.892, -0.195, 18.243], [3.369, 3.451, 20.514], [0.963, 8.711, 22.52], [4.778, 8.71, 20.984], [4.759, 0.064, 16.956], [2.114, -0.041, 22.094], [7.519, 0.383, 16.868], [0.65, 6.964, 20.698], [8.946, 3.475, 18.174], [6.214, 8.713, 22.506], [8.654, 5.217, 22.445], [10.276, 8.355, 14.272], [8.624, 6.961, 20.491], [7.107, 3.026, 17.582], [3.797, 3.422, 16.876], [5.892, -0.037, 20.691], [0.744, 1.605, 16.695], [6.2, 9.252, 16.384], [2.651, 8.681, 14.284], [7.565, 8.453, 17.701], [4.685, 1.781, 12.523], [7.697, 1.526, 13.508], [7.222, -0.106, 13.074], [2.06, 5.698, 18.234], [9.432, 2.484, 16.36], [0.728, 0.652, 12.656], [8.512, 7.687, 13.27], [0.317, 4.008, 13.422], [8.666, 9.684, 12.409], [10.207, 4.99, 14.85], [2.59, 9.378, 12.459], [4.928, 5.625, 14.437], [3.203, 0.988, 13.108], [7.768, 3.592, 12.668], [5.844, 0.414, 11.992], [3.79, 7.116, 14.908], [1.55, 0.496, 15.165], [10.092, 10.281, 11.574]]}, "run_times": ["melt and quench of 2 cells with the learned potential PET-MAD, 64 runs (164 atoms): 2,060 to 5,225 s each on 4 vCPUs (AMD EPYC, Intel Xeon).", "r²SCAN relaxation, 128 runs (164 atoms): 98 to 963 s each on 16 vCPUs (AMD EPYC, Intel Xeon).", "HSE06 single point, 4 runs (164 atoms): 377 to 1,376 s each on 16 vCPUs (AMD EPYC, Intel Xeon)."]}